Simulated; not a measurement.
{"guest": "Cu", "face": "δ-Ni₂Si(100)", "about": "Cu in place of Si, from the face inwards. That bears on whether it gathers at the face of a growing film of Ni2Si, or is buried in it. The face was cut from the crystal with a = 5.02, b = 3.71, c = 7.04 Å, with Ni outermost.", "method": "Plane-wave PAW DFT in VASP 6.6.1, with its usual datasets at 450 eV. rev-vdW-DF2 made the structures, from the proposals of the learned potential PET-MAD. RPBE, BEEF-vdW and r²SCAN+rVV10 are single points on those, with all lengths scaled to each one's own lattice. The face is an ideal one, in a small cell with no other defect, and energies are electronic unless they say otherwise. The slab is Ni40Si20, 11.9 Å thick with its lowest 24 atoms held, in a cell of 0.52 nm² by 25.6 Å. Its k-mesh is 3×3 for structures and 4×5 shifted for energies, which are extrapolated from a Gaussian smearing of 0.2 eV, and have a dipole correction. The slab's runs have no spin, and each state was tested for a magnet from one start in rev-vdW-DF2. As the clean slab relaxed, an atom moved by 0.44 Å from the ideal cut. Against rev-vdW-DF2's, lengths are +1.2% in RPBE, +0.7% in BEEF-vdW, -0.9% in r²SCAN+rVV10. The guest is counted from solid Cu, and the atom that it replaces from solid Si, which needn't be in equilibrium with this compound.", "search": "One Si atom was replaced in each of 3 of its planes. At each site, PET-MAD relaxed 32 starts up to 1.5 Å off the site, and DFT the lowest one or two that stayed within 2.4 Å of it and left the other atoms on theirs. Any structure in which whole planes of the film had slid was set aside, even if lower, since these values are for the unfaulted film. The guest may be lower between the atoms, on top of the face, or where a neighbour has filled the site, none of which is sought here, and nor is any barrier.", "known_errors": ["Our check against measurements, mostly quoted ones, had only lone atoms in pure metals, with no halogen and only two on a lattice site. It added the interstitials' zero-point energies. For the deepest H's energy against the enthalpy of solution in the bulk, in 14 cases (H), rev-vdW-DF2 was off by a mean 0.11 eV (24% of their mean size), and by 21% in the changes between them, which met our mark. The first figure is 42% in RPBE, 52% in BEEF-vdW and 23% in r²SCAN+rVV10. For the face's state against the deepest, beside the enthalpy of segregation, in 15 cases (C, S, Si and H), rev-vdW-DF2 was off by a mean 0.29 eV (23% of their mean size), and by 56% in the changes between them, which missed our mark. The first figure is 25% in RPBE, 25% in BEEF-vdW and 30% in r²SCAN+rVV10. Those on a lattice site were off by 0.70 eV (50%) and 0.75 eV (79%), against measurements that we had marked beforehand as weak.", "In random samples, the differences between a case's states and tops moved by a mean 0.01 eV (1% of their mean size) and at most 0.10 eV, in 174 cases, with two more k-points each way in rev-vdW-DF2. Lone atoms' formation energies then moved by a mean 0.01 eV (1% of their mean size) and at most 0.14 eV, in 171 cases. The Bader charges' grid wasn't tested.", "Our DFT code, a second code with its own datasets, differed on the energies between states and tops by a mean 0.02 eV (1% of their mean size) and at most 0.14 eV, in 122 cases, and in r²SCAN+rVV10 by a mean 0.02 eV (1% of their mean size) and at most 0.15 eV, in 122 cases. It didn't repeat the formation energies.", "On lattice sites, a larger slab moved those differences in rev-vdW-DF2 by a mean 0.11 eV (13% of their mean size) and at most 0.53 eV, in 18 cases, and the formation energies by a mean 0.09 eV (5% of their mean size) and at most 0.59 eV, in 20 cases.", "Between the atoms, a larger slab moved those differences in rev-vdW-DF2 by a mean 0.08 eV (4% of their mean size) and at most 0.37 eV, in 9 cases, and the formation energies by a mean 0.05 eV (4% of their mean size) and at most 0.20 eV, in 9 cases.", "With three times the starts, on the same potential, 1 of 119 states and 1 of 15 tops were new or over 0.05 eV lower."], "sites": [{"site_under_the_outermost_atoms_Å": 0.6, "the_guest_lies": "in the site", "formation_energy_eV": {"rev-vdW-DF2": 2.0, "RPBE": 1.91, "BEEF-vdW": 1.85, "r²SCAN+rVV10": 2.23, "range": "0.38 eV, 19% of their mean size", "signs": "agree"}, "energy_over_that_at_3.5_Å_eV": {"rev-vdW-DF2": 0.31, "RPBE": 0.28, "BEEF-vdW": 0.22, "r²SCAN+rVV10": 0.41, "range": "0.19 eV, 62% of their mean size", "signs": "agree"}, "in_rev-vdW-DF2": {"move_off_the_site_Å": 0.41, "height_over_the_clean_face's_outermost_atoms_Å": -1.01, "nearest_neighbours_Å": {"Ni": [2.33, 2.33, 2.36, 2.48, 2.48, 2.48, 2.48, 2.49, 2.75]}, "bader_charge_e": -0.01, "largest_move_of_a_film_atom_Å": 0.11, "it_and_its_neighbours_Å": "Cu 0.00 0.00 -1.01; Ni 0.20 2.30 -0.70; Ni 2.02 -1.13 -0.70; Ni -2.07 -1.09 -1.28; Ni -2.03 1.02 -0.02; Ni -0.31 -2.25 -0.02; Ni -1.50 1.43 -2.37; Ni 0.34 -2.05 -2.37; Ni 2.08 1.10 -1.83; Ni 0.35 0.18 -3.73"}}, {"site_under_the_outermost_atoms_Å": 3.1, "the_guest_lies": "in the site", "formation_energy_eV": {"rev-vdW-DF2": 1.88, "RPBE": 1.8, "BEEF-vdW": 1.79, "r²SCAN+rVV10": 2.02, "range": "0.23 eV, 12% of their mean size", "signs": "agree"}, "energy_over_that_at_3.5_Å_eV": {"rev-vdW-DF2": 0.18, "RPBE": 0.16, "BEEF-vdW": 0.16, "r²SCAN+rVV10": 0.21, "range": "0.05 eV, 28% of their mean size", "signs": "agree"}, "in_rev-vdW-DF2": {"move_off_the_site_Å": 0.04, "height_over_the_clean_face's_outermost_atoms_Å": -3.09, "nearest_neighbours_Å": {"Ni": [2.35, 2.36, 2.36, 2.42, 2.42, 2.42, 2.42, 2.47, 2.62, 2.62]}, "bader_charge_e": -0.01, "largest_move_of_a_film_atom_Å": 0.14, "it_and_its_neighbours_Å": "Cu 0.00 0.00 -3.09; Ni 2.08 1.10 -3.06; Ni -1.97 1.09 -3.80; Ni -0.21 -2.25 -3.80; Ni -2.04 -1.08 -2.38; Ni 1.51 -1.36 -1.78; Ni -0.28 2.01 -1.78; Ni -0.30 -0.16 -5.49; Ni -0.37 -0.19 -0.66; Ni 0.24 2.26 -4.39; Ni 2.01 -1.08 -4.39"}}, {"site_under_the_outermost_atoms_Å": 3.5, "the_guest_lies": "in the site", "formation_energy_eV": {"rev-vdW-DF2": 1.69, "RPBE": 1.63, "BEEF-vdW": 1.63, "r²SCAN+rVV10": 1.81, "range": "0.18 eV, 11% of their mean size", "signs": "agree"}, "in_rev-vdW-DF2": {"move_off_the_site_Å": 0.23, "height_over_the_clean_face's_outermost_atoms_Å": -3.75, "nearest_neighbours_Å": {"Ni": [2.36, 2.37, 2.38, 2.38, 2.39, 2.39, 2.41, 2.56, 2.68, 2.68]}, "bader_charge_e": 0.01, "largest_move_of_a_film_atom_Å": 0.26, "it_and_its_neighbours_Å": "Cu 0.00 0.00 -3.75; Ni 2.09 1.10 -3.66; Ni -0.33 -0.17 -1.41; Ni -0.29 2.07 -4.88; Ni 1.55 -1.41 -4.88; Ni -0.23 -2.25 -2.99; Ni -1.99 1.08 -2.99; Ni -2.05 -1.08 -4.39; Ni -0.29 -0.15 -6.29; Ni 2.00 -1.11 -2.37; Ni 0.21 2.28 -2.37"}}], "doubts": ["Some of these results are doubtful; see the notes after them."], "notes_on_the_results": {"doubts": ["The clean slab may be a magnet, as its test with spin gave no usable energy."]}, "run_times": ["rev-vdW-DF2 single points on a crystal at several volumes in VASP, 3 runs (1 to 12 atoms): 395 to 1,033 s each on 16 vCPUs (AMD EPYC).", "RPBE single points on a crystal at several volumes in VASP, 3 runs (1 to 12 atoms): 23 to 621 s each on 16 vCPUs (AMD EPYC).", "BEEF-vdW single points on a crystal at several volumes in VASP, 3 runs (1 to 12 atoms): 333 to 1,097 s each on 16 vCPUs (AMD EPYC).", "r²SCAN+rVV10 single points on a crystal at several volumes in VASP, 3 runs (1 to 12 atoms): 81 to 1,146 s each on 16 vCPUs (AMD EPYC).", "a search with the learned potential PET-MAD, 4 runs (60 atoms): 59 to 88 s each on 16 vCPUs (AMD EPYC).", "rev-vdW-DF2 relaxation of a slab in VASP, with the learned potential PET-MAD choosing the steps, 5 runs (60 atoms): 521 to 1,276 s each on 16 vCPUs (AMD EPYC).", "rev-vdW-DF2 single point on a slab in VASP, with Bader's charges by critic2, 4 runs (60 atoms): 460 to 680 s each on 16 vCPUs (AMD EPYC).", "RPBE, BEEF-vdW and r²SCAN+rVV10 single points on a slab in VASP, 4 runs (60 atoms): 1,987 to 3,837 s each on 16 vCPUs (AMD EPYC).", "rev-vdW-DF2 test for spin in VASP, 4 runs (60 atoms): 3,366 to 9,145 s each on 16 vCPUs (AMD EPYC)."]}